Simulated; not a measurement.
{"formula": "Bi3O4Br", "space_group": "Pnna", "property": "dielectric response", "method": {"name": "r²SCAN perturbation theory, at 0 K", "program": "dft", "known_error": "In our tests of r²SCAN on salts of Pb or Bi, without spin–orbit coupling, the static permittivity was typically 17% from the measured one and up to 68% (12 crystals), and no electronic permittivity under 10 was compared with a measurement."}, "notes": ["The indices and the reflectance, at normal incidence, hold well below the gap and above the vibrations, and the polarisability is by Clausius and Mossotti's relation. A single permittivity is a mean over directions, and the single index and the reflectance follow from the mean electronic permittivity. The principal indices are listed lowest first, and the birefringence is their spread.", "Tensors have x along a and y in the plane of a and b, and a Born tensor is that of the atom at its site's listed position, with a row for each direction of the field. An element's sites are numbered in the structure's order.", "The listed frequencies are harmonic, at Γ and transverse, with each degenerate set given once. Stability away from Γ wasn't calculated.", "The remaining notes are on the crystal's structure and ground state.", "With spin–orbit coupling a gap in r²SCAN is usually too narrow, so it needn't be nearer the real one than the gap without."], "caution": "Some of these results are doubtful; see the notes after them.", "structure": {"cell": {"a": 5.755, "b": 19.218, "c": 5.743}, "sites": [["Bi", "4c", 0.25, 0, 0.2012], ["Bi", "8e", 0.1979, 0.1412, 0.7039], ["O", "8e", 0.0222, 0.59, 0.961], ["O", "8e", 0.0769, 0.0629, 0.9306], ["Br", "4d", 0.2203, 0.25, 0.25]], "relaxed_in": "r²SCAN", "starting_structure": "a measured one from the Crystallography Open Database"}, "values": {"static_permittivity": 23.1, "electronic_permittivity": 5.19, "ionic_permittivity": 17.9, "refractive_index": 2.28, "principal_refractive_indices": [2.253, 2.27, 2.309], "birefringence": 0.055, "reflectance_below_the_gap": 0.152, "electronic_polarisability_Å3_per_formula_unit": 22.1, "static_permittivity_tensor": [[30.2, 0, 0], [0, 21.2, 0], [0, 0, 18.0]], "electronic_permittivity_tensor": [[5.33, 0, 0], [0, 5.08, 0], [0, 0, 5.15]], "born_charges_e": [{"site": "Bi1", "mean": 4.58, "tensor": [[4.95, -0.12, 0], [0, 4.39, 0], [0, 0, 4.41]]}, {"site": "Bi2", "mean": 3.87, "tensor": [[4.14, 0.22, -0.33], [0.26, 3.55, -0.58], [-0.56, -0.27, 3.91]]}, {"site": "O1", "mean": -2.54, "tensor": [[-3.29, -0.29, 1.25], [-0.29, -1.9, 0.11], [0.67, -0.09, -2.45]]}, {"site": "O2", "mean": -2.68, "tensor": [[-2.43, -0.53, -0.65], [-0.67, -2.86, 1.29], [0.03, 1.62, -2.74]]}, {"site": "Br", "mean": -1.87, "tensor": [[-1.79, 0, 0], [0, -1.97, 0.57], [0, 0.5, -1.86]]}], "infrared_active_frequencies_cm-1": [17, 32, 40, 42, 47, 57, 71, 76, 80, 87, 89, 90, 100, 107, 109, 123, 166, 166, 206, 208, 216, 260, 268, 272, 371, 391, 406, 448, 489, 501, 527, 540, 617, 622], "permittivity_that_each_adds": [0.13, 1.12, 2.56, 1.02, 0.17, 2.37, 0.47, 1.9, 0.32, 0.05, 0.17, 1.78, 0.62, 0.02, 0.04, 0.0, 0.12, 0.0, 0.04, 0.07, 1.23, 0.04, 0.07, 1.58, 0.13, 0.24, 0.11, 0.12, 0.19, 0.46, 0.46, 0.35, 0.0, 0.01], "other_optical_frequencies_cm-1": [22, 35, 39, 46, 47, 48, 58, 70, 71, 72, 79, 80, 80, 81, 82, 83, 86, 89, 91, 93, 93, 101, 101, 117, 122, 142, 144, 144, 145, 161, 161, 167, 168, 209, 209, 219, 262, 266, 270, 341, 342, 371, 376, 376, 383, 384, 395, 395, 451, 501, 501, 526, 527, 527, 632, 632, 632, 635, 643], "highest_polar_longitudinal_frequency_cm-1": 630}, "ground_state": {"method": "r²SCAN", "program": "dft", "energy_above_hull_meV_per_atom": 4, "magnetic_order": "none"}, "notes_on_the_results": {"notes": ["Of the 17.9 that the ions add to the mean permittivity, 2.56 comes from the vibration at 40 cm⁻¹ (kinetic energy 79% Bi and 14% Br), 2.37 from that at 57 cm⁻¹ (58% Br and 35% Bi) and 1.90 from that at 76 cm⁻¹ (69% Br and 29% Bi). The lowest vibration that adds 0.1 or more is at 17 cm⁻¹ (90% Bi and 10% O), and adds 0.13. The polar vibrations' mean frequency, weighted by what each adds and taken over inverse squares, is 58 cm⁻¹.", "The lowest optical vibration's kinetic energy is 90% Bi and 10% O, and the highest one's 97% O.", "The lowest frequency is too near zero to tell whether the crystal would distort, since for such a vibration a real one under 20 cm⁻¹ can't be told from an imaginary one.", "The structure's symmetry forbids piezoelectricity.", "The remaining notes are on the crystal's structure and ground state.", "The ground state's band edges weren't searched for again with spin–orbit coupling, so its gap with that may be too wide.", "Without spin–orbit coupling, a wide gap in r²SCAN of an oxide of Bi is typically within about 10% of the measured edge of absorption."]}, "run_times": {"this_property": ["r²SCAN DFPT Γ-point phonons, permittivity and Born charges with their ground state (32 atoms, 16 k-points, further k-points of its own for the field's response): 2.7 min on 16 vCPUs (AMD EPYC).", "r²SCAN DFPT Γ-point phonons with their ground state (32 atoms, 80 k-points): 4.3 min on 16 vCPUs (AMD EPYC).", "Together these used 1.8 vCPU-hours."]}}